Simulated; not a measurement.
{"formula": "(NH4)2PdBr6", "space_group": "Fm-3m", "property": "relaxed structure and formation energy", "method": {"name": "r²SCAN+rVV10", "program": "dft", "known_error": "On molecular and organic crystals with hydrogen in our tests, none with a Hubbard U, it put 14 formation energies 0.1 eV per atom below their measured enthalpies, and made volumes 5% too small, on average. Its competing phases and elements may have used any of our builds. Put on one zero, their energies agreed within 0.13 meV per atom in nine of ten, but about one magnetic run in fifty ended in another state."}, "notes": ["A learned potential took the relaxation's first steps, and DFT finished it. No distortion of lower symmetry was looked for, except any that an order of spins or orbitals brings, so the crystal may be unstable against one.", "The hull is built from a list of measured and predicted phases of these elements, in the same method. Most of those were relaxed by a learned potential and then loosely by DFT, which in a few left the potential's cell as it was.", "In our tests the cohesive energies of 22 transition metals missed by 0.4 eV per atom on average, and a compound carries its elements' errors in proportion.", "The formation energy leaves out zero-point energy, which matters with so much hydrogen, and in our tests those of compounds rich in N–H bonds lay 0.06 to 0.19 eV per atom below their measured enthalpies.", "The cohesive energy is relative to free atoms, and not to free molecules."], "caution": "Some of these results are doubtful; see the notes after them.", "values": {"formation_energy_eV_per_atom": -0.534, "energy_above_hull_meV_per_atom": 8, "cohesive_energy_eV_per_atom": 2.98, "band_gap_eV": 0.47, "gap_is_direct": false, "least_direct_gap_eV": 0.49, "density_g_per_cm3": 3.86, "volume_Å3_per_atom": 15.75, "magnetic_order": "none", "dimensions_of_bonding": 0, "is_polar": false, "nearest_neighbours_Å": {"N–H": 1.03, "Pd–Br": 2.48}, "neighbours": {"N": "4 H at 1.03 Å", "H": "1 N at 1.03 Å, facing 3 Br at 2.86 Å (N–H···Br 131°)", "Pd": "6 Br at 2.48 Å [PdBr₆ octahedron]", "Br": "1 Pd at 2.48 Å"}, "lowest_mixture_of_other_formulas": [{"formula": "NH4Br", "space_group": "P-43m", "share_of_atoms": 0.529, "formation_energy_eV_per_atom": -0.6, "structure_is_from": "the Materials Project"}, {"formula": "PdBr3", "space_group": "C2/c", "share_of_atoms": 0.235, "formation_energy_eV_per_atom": -0.351, "structure_is_by_analogy": true}, {"formula": "NH4Br3", "space_group": "Pnma", "share_of_atoms": 0.235, "formation_energy_eV_per_atom": -0.467, "structure_is_by_analogy": true}], "energy_above_that_mixture_meV_per_atom": -24}, "structure": {"cell": {"a": 10.231}, "sites": [["N", "8c", 0.25, 0.25, 0.25], ["H", "32f", 0.3079, 0.3079, 0.3079], ["Pd", "4a", 0, 0, 0], ["Br", "24e", 0.2426, 0, 0]], "relaxed_in": "r²SCAN+rVV10", "before_relaxation": {"source": "a calculated one, made by putting other elements into a structure from the Materials Project or the Crystallography Open Database and relaxing it with the learned potential PET-OMat", "space_group": "Fm-3m", "cell": {"a": 10.46}, "sites": [["N", "8c", 0.25, 0.25, 0.25], ["H", "32f", 0.307, 0.307, 0.307], ["Pd", "4a", 0, 0, 0], ["Br", "24e", 0.2394, 0, 0]]}}, "notes_on_the_results": {"notes": ["With a gap as narrow as this crystal's, r²SCAN+rVV10 can put the wrong valley lowest, as it does in Ge.", "The strongest bonds, judged by their lengths, form separate PdBr₆ and NH₄ groups, and the shortest contact between those is H–Br at 2.86 Å. Between atoms other than H it is N–Br at 3.62 Å.", "The formation energy is relative to N₂ molecules, H₂ molecules, fcc Pd (ferromagnetic in r²SCAN+rVV10, unlike the real metal; the moments lower that metal by about 10 meV per Pd atom) and solid Br₂.", "The crystal lies 8 meV per atom above another structure of this formula, one built by analogy with a form of N₂H₈PdCl₆, in space group P2_1/c. That structure has a formation energy of −0.541 eV per atom and 15.8 Å³ per atom, and is listed with 34 atoms in its primitive cell. On its own mesh of k-points, that structure's gap is 0.8 eV in r²SCAN+rVV10 (a full calculation, which looks between those k-points, may find it up to 1 eV narrower, or closed).", "No moments survive from a start with parallel spins.", "The band gap is indirect, from Γ to X. The least direct gap lies at X.", "In r²SCAN+rVV10, a gap as narrow as this crystal's is often half the real one, or less."]}, "run_times": {"relaxation_and_ground_state": ["r²SCAN+rVV10 single point, 2 runs (17 atoms): 5 s (4×4×4 k-mesh, spin-polarised) and 10 s (6×6×6 k-mesh) on 4 vCPUs.", "r²SCAN+rVV10 relaxation, 2 runs (17 atoms): 6 s (5×5×5 k-mesh, 2 steps) and 18 s (4×4×4 k-mesh, 6 steps) on 4 vCPUs (Intel Xeon 6975P-C).", "r²SCAN+rVV10 single point with band energies, 2 runs (17 atoms, 5×5×5 k-mesh): 7 s (bands at 33 k-points) and 7 s (bands at 6 k-points) on 4 vCPUs (Intel Xeon).", "Together these used 3.5 vCPU-minutes."]}}